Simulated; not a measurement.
{"formula": "Y2O2Se", "space_group": "P6_3/mmc", "property": "orbital make-up of the electronic states", "method": {"name": "r²SCAN, with Löwdin's projections of the states", "program": "our DFT code", "known_error": "In our tests on 61 crystals, our DFT code and VASP agreed within 0.05 eV on a centre and 1 point on a share nine times in ten, but another choice of orbitals often changes a share by 10 to 60% of itself, and typically moves a centre by 0.1 eV, or by 0.3 for an early metal's d and 0.7 for a metal's p."}, "notes": ["Our DFT code projects the states on free atoms' orbitals, made orthogonal by Löwdin's method, and our own script averages over energy, so counts and shares are approximate.", "A shell's centre is the mean energy of the middle 80% of its filled states, over all its element's atoms, and its marks are the means around their 10% and 90% points. Its count includes its share of the bonds, so a formally empty shell has one too.", "What a shell has below the lowest energy that is counted, as in the 2s bands of N, O and F, is left out, so its count can be short.", "Energies are from the valence-band top, and states are counted down to −12 eV. A shell may have gaps between its marks, so its centre is a mean and needn't be a level. Weight in a distant band can pull a mark far out, and the centre too.", "The shares of the highest filled and the lowest empty state are means over any states that are degenerate with them. Those within 0.3 eV can differ, since a flatter band nearby can outweigh that state.", "The rest of the states lies in shells that aren't named, such as most elements' outer s, or in no orbital, as between the atoms. Most metals' empty p shells aren't projected on, so their neighbours' counts and shares take in part of that weight.", "The d shell of Y is wide enough to take in part of the neighbours' states, so its weight in the filled states can be too high.", "These states are calculated without spin–orbit coupling, which would split Se 4p.", "The remaining notes are on the crystal's structure and ground state.", "The gap in r²SCAN is typically 20 to 30% too narrow, by our tests."], "values": {"filled_shells": {"Y 4d": {"electrons_per_atom": 1.4, "centre_eV": -3.49, "lower_mark_eV": -5.8, "upper_mark_eV": -1.5}, "O 2p": {"electrons_per_atom": 4.9, "centre_eV": -3.47, "lower_mark_eV": -4.5, "upper_mark_eV": -2.0}, "Se 4p": {"electrons_per_atom": 4.8, "centre_eV": -1.86, "lower_mark_eV": -3.7, "upper_mark_eV": -0.7}}, "shares_within_0.3_eV_of_the_valence_band_top_percent": {"Se 4p": 84, "Y 4d": 8, "O 2p": 7, "the rest": 1}, "shares_within_0.3_eV_of_the_conduction_band_bottom_percent": {"Y 4d": 86, "O 2p": 8, "Se 4p": 1, "the rest": 5}, "shares_of_the_highest_filled_state_percent": {"Se 4p": 87, "O 2p": 7, "Y 4d": 4, "the rest": 1}, "shares_of_the_lowest_empty_state_percent": {"Y 4d": 89, "O 2p": 6, "the rest": 4}}, "structure": {"cell": {"a": 3.826, "c": 13.682}, "sites": [["Y", "4f", "1/3", "2/3", 0.1039], ["O", "4f", "1/3", "2/3", 0.5629], ["Se", "2b", 0, 0, 0.25]], "relaxed_in": "r²SCAN", "starting_structure": "a calculated one from the Alexandria database"}, "ground_state": {"method": "r²SCAN", "program": "our DFT code", "energy_above_hull_meV_per_atom": 0, "magnetic_order": "none"}, "run_times": {"this_property": ["Our DFT code, r²SCAN single point with density of states (10 atoms, 192 k-points, 1,156-point k-mesh for the density of states): 10 s on 16 vCPUs (AMD EPYC)."]}}